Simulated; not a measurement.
{"formula": "Ag5OF5", "space_group": "C2/m", "property": "Bader charges", "method": {"name": "r²SCAN, with Bader's analysis of the density", "program": "our DFT code", "known_error": "In our tests on over 100 crystals, our DFT code's and VASP's mean charges of an element differed by 0.01 e in the median, and by about 0.3 e at most, in perchlorates, where our DFT code's match a calculation with all the electrons."}, "notes": ["Sites are numbered by element in the order of the structure's list, and are given only where an element's atoms differ by 0.05 e or more.", "A Bader charge is not an oxidation state: in a salt it's usually smaller, and in an alloy it also counts how the atoms share the space.", "Our own script averages the atoms' charges, and gives any maximum of the density on a bond between two like atoms of a non-metal or metalloid to those atoms.", "Electrons between the atoms, as in an electride, count as an atom's unless the density has a maximum there.", "The remaining notes are on the crystal's structure and ground state.", "Without a U, r²SCAN can turn an insulating oxide or halide with moments into a metal.", "r²SCAN can give a metal moments that are too large, or that the real one lacks, and can choose the wrong order."], "caution": "The crystal's structure or ground state is in some doubt; see the notes after the results.", "structure": {"cell": {"a": 10.681, "b": 4.904, "c": 6.642, "beta": 108.25}, "sites": [["Ag", "2a", 0, 0, 0], ["Ag", "4i", 0.3426, 0, 0.6828], ["Ag", "4i", 0.3533, 0, 0.1691], ["O", "2b", 0, 0.5, 0], ["F", "2d", 0, 0.5, 0.5], ["F", "4i", 0.1771, 0, 0.8549], ["F", "4i", 0.2018, 0, 0.3431]], "relaxed_in": "r²SCAN", "starting_structure": "a calculated one from the Alexandria database"}, "values": {"mean_charges_e": {"Ag": 0.91, "O": -0.9, "F": -0.73}, "charges_of_unlike_sites_e": {"Ag1": 0.79, "Ag2": 0.92, "Ag3": 0.95}, "mean_basin_volumes_Å3": {"Ag": 16.8, "O": 10.6, "F": 13.5}}, "ground_state": {"method": "r²SCAN", "program": "our DFT code", "energy_above_hull_meV_per_atom": 63, "magnetic_order": "antiferromagnetic", "kind_of_order_is_decided_in_this_method": false}, "notes_on_the_results": {"notes": ["The remaining notes are on the crystal's structure and ground state.", "The magnetic order is undecided, since the lowest states are too close to rank with confidence."]}, "run_times": {"this_property": ["Our DFT code, r²SCAN single point with Bader charges (22 atoms, 288 k-points, spin-polarised): 93 s on 16 vCPUs (AMD EPYC)."]}}